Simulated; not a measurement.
{"material": "amorphous Ge₄₁As₂₀Sb₈Te₃₁", "nominal_atomic_percent": {"As": 20.0, "Ge": 41.0, "Sb": 8.0, "Te": 31.0}, "how_its_cells_were_made": "A learned potential (a NEP) cooled 6 melts of about 100 atoms (starting temperature 1200 K) at 0.7 K/ps, under 0.3 GPa, and another, PET-MAD, annealed them. VASP, in r²SCAN+rVV10 without spin, then relaxed each glass's atoms and volume at 0 K. The melts were cooled under a load, which was chosen to bring six trial glasses near their measured densities. So fast a quench leaves more disorder than a real glass has, and the composition may really crystallise or unmix.", "cell": "Number 1 of 6. One cell's values scatter about the glass's.", "atoms_in_the_cell": {"As": 20, "Ge": 41, "Sb": 8, "Te": 31}, "structure": {"method": "A learned potential's quench, last relaxed in r²SCAN+rVV10 by our DFT code.", "cubic_cell_side_angstrom": 14.223, "positions_angstrom": {"As": [[6.65, 4.11, 9.5], [13.25, 0.95, 0.48], [1.43, 0.59, 5.53], [6.67, 7.47, 1.31], [4.14, 13.1, 0.86], [13.7, 4.31, 1.52], [9.55, 10.18, 3.65], [9.97, 14.1, 13.09], [14.16, 3.02, 13.7], [4.62, 3.7, 10.78], [8.67, 11.94, 5.19], [3.56, 7.8, 4.36], [4.5, 9.85, 7.55], [5.22, 4.7, 12.96], [8.0, 14.16, 2.39], [13.15, 1.88, 2.76], [5.2, 0.1, 5.13], [3.07, 13.15, 4.74], [10.47, 3.05, 9.61], [5.45, 10.79, 3.22]], "Ge": [[11.23, 9.38, 11.41], [8.47, 10.18, 8.71], [3.29, 11.24, 10.55], [0.05, 8.49, 2.12], [0.8, 6.39, 0.9], [1.9, 9.47, 3.61], [12.03, 8.44, 9.19], [5.25, 9.38, 5.24], [12.2, 6.17, 8.23], [4.35, 7.69, 2.05], [0.13, 5.98, 7.1], [6.43, 1.36, 0.95], [7.27, 8.04, 9.27], [9.66, 14.09, 4.36], [8.33, 3.23, 11.11], [0.12, 9.31, 9.37], [6.48, 2.17, 8.04], [11.31, 5.27, 1.12], [4.18, 6.94, 12.3], [2.88, 0.88, 1.69], [2.55, 2.41, 6.83], [13.02, 10.4, 0.94], [10.98, 11.49, 2.07], [10.93, 1.72, 0.19], [12.01, 1.13, 10.27], [13.18, 10.33, 12.64], [7.45, 9.72, 2.25], [7.67, 3.64, 1.17], [9.17, 1.59, 6.15], [8.47, 6.91, 12.44], [1.67, 4.28, 3.75], [6.69, 12.73, 3.92], [13.57, 11.78, 9.13], [9.22, 12.72, 0.79], [0.49, 3.55, 7.69], [12.02, 4.88, 10.37], [10.64, 3.34, 7.14], [1.27, 1.75, 3.39], [2.87, 11.63, 6.73], [2.91, 11.29, 2.15], [7.67, 4.66, 13.09]], "Sb": [[1.81, 8.03, 7.71], [13.48, 5.22, 4.73], [12.87, 2.29, 6.19], [2.42, 12.53, 12.99], [2.6, 2.66, 13.92], [1.11, 8.96, 11.79], [6.45, 11.81, 7.77], [5.57, 6.78, 7.68]], "Te": [[5.61, 12.54, 10.36], [1.8, 12.88, 8.83], [0.45, 12.33, 1.63], [7.22, 5.56, 3.0], [10.55, 8.01, 13.57], [9.52, 11.28, 10.85], [3.23, 5.28, 1.68], [4.17, 1.02, 8.37], [8.37, 0.32, 8.32], [3.54, 4.5, 5.65], [10.01, 3.07, 2.36], [13.59, 12.71, 11.7], [0.72, 10.19, 5.9], [10.22, 5.83, 6.51], [10.67, 9.73, 7.33], [12.42, 7.64, 3.76], [7.45, 8.12, 5.59], [14.1, 3.0, 10.17], [9.27, 6.47, 10.02], [12.28, 0.02, 7.83], [0.35, 6.35, 12.57], [12.11, 13.43, 3.56], [2.98, 0.8, 11.87], [7.7, 0.86, 12.26], [6.41, 8.5, 11.78], [7.43, 11.05, 14.2], [7.08, 3.07, 5.64], [4.85, 1.94, 3.15], [3.22, 9.29, 0.32], [10.98, 3.88, 12.99], [3.51, 6.08, 9.73]]}}, "density": {"method": "The volume that VASP's r²SCAN+rVV10 gave after the learned potential's quench.", "known_error": "It was about 4% under the measured density in 32 chalcogenide glasses and films.", "g_per_cm3": 5.43}, "thermal_conductivity": {"method": "Calculated by the harmonic theory of Allen and Feldman, in r²SCAN+rVV10 without spin, by our plane-wave PAW DFT code. That relaxed the cell's atoms again at its volume, to 0.003 eV/Å, and found its force constants by perturbation theory, at 300 eV and Γ. They were interpolated to 4×4×4 wavevectors. The long-ranged forces of the Born charges are left out in this cell, where the filled and empty levels at that k-point, which may be a defect's, lie within 0.5 eV, and the levels there are smeared by 0.05 eV. A mode's diffusivity sums its couplings to the others by the heat flux, and we gave that sum's delta function a Gaussian's standard deviation of 0.39 meV, which is four spacings of the lower half of the modes. The modes have Bose–Einstein statistics, and the structure is frozen at every temperature. Anharmonicity, the long free paths of sound waves, any electrons' heat and a film's interfaces are left out.", "known_error": "It usually reads low, and it failed its check on changes. For about 35 chalcogenide glasses and films at room temperature, it gave a median of about 0.75 of the measured value, and 0.6 to 1.15 for eight in ten. Most bulk selenides read about 0.7, as did Ge₂Sb₂Te₅, the best-measured film, while one laboratory's films and two Te-rich glasses mostly read high. It followed the changes among bulk Ge–Ga–Se glasses, but among like tellurides it did worse than assuming none. Other temperatures are unchecked, and many such glasses soften or crystallise below 600 K.", "at_300_k_w_per_m_k": 0.175, "along_x_y_and_z_at_300_k_w_per_m_k": [0.177, 0.184, 0.164], "by_temperature_w_per_m_k": {"100 K": 0.159, "150 K": 0.168, "200 K": 0.172, "250 K": 0.174, "300 K": 0.175, "400 K": 0.176, "500 K": 0.176, "600 K": 0.177}}, "run_times": ["r²SCAN+rVV10 relaxation, perturbation theory and Allen–Feldman sums in our DFT code (100 atoms): 1,060 s on 16 vCPUs (Intel Xeon)."]}